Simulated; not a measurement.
{"formula": "Cs3Ca2HgF9", "space_group": "P-3m1", "property": "refractive index and optical absorption", "method": {"name": "r²SCAN by independent particles, moved to HSE06's gap, without excitons, local fields, phonons or spin–orbit coupling", "program": "dft", "known_error": "In our tests on 54 crystals with direct gaps over 1.2 eV, it missed the refractive index measured below the gap by 3% on average, while Abbe numbers were about a quarter too high, and absorption near the edge was often only half the measured."}, "notes": ["If p, d or f levels of Hg form a band edge, spin–orbit coupling mixes them, which can brighten a weak or forbidden transition, though not one that parity forbids.", "The onsets rest on HSE06's gap, which is too narrow in such halides, and leave out excitons, which lower a real edge and so take back part of that error. In our tests on five, that gap lay from 1.5 eV under the measured edge of absorption to 0.3 above it.", "The remaining notes are on the crystal's structure and ground state.", "The gap of a halide in r²SCAN is typically 25 to 35% too narrow, by our tests.", "With spin–orbit coupling a gap in r²SCAN is usually too narrow, so it needn't be nearer the real one than the gap without."], "caution": "Some of these results are doubtful; see the notes after them.", "structure": {"cell": {"a": 6.417, "c": 7.868}, "sites": [["Cs", "1a", 0, 0, 0], ["Cs", "2d", "1/3", "2/3", 0.3387], ["Ca", "2d", "1/3", "2/3", 0.8386], ["Hg", "1b", 0, 0, 0.5], ["F", "3e", 0.5, 0, 0], ["F", "6i", 0.1693, 0.8307, 0.6706]], "relaxed_in": "r²SCAN", "starting_structure": "a calculated one from the Alexandria database"}, "values": {"refractive_index_at_long_wavelengths": 1.54, "electronic_permittivity": 2.38, "refractive_index_at_589_nm": 1.55, "birefringence_at_long_wavelengths": 0.0, "birefringence_at_589_nm": 0.0, "abbe_number": 72, "onset_of_direct_absorption_at_1_per_μm_eV": 6.77, "onset_above_band_gap_eV": 0.99, "onset_of_direct_absorption_at_10_per_μm_eV": 6.93, "direct_absorption_at_589_nm_per_μm": 0, "efficiency_of_an_ideal_solar_cell_0.5_μm_thick_by_direct_absorption_percent": 0.0}, "ground_state": {"method": "r²SCAN", "program": "dft", "energy_above_hull_meV_per_atom": 1, "magnetic_order": "none"}, "notes_on_the_results": {"notes": ["Every transition is moved up by 1.37 eV, which makes the least direct gap 5.84 eV, as in HSE06. The band gap in HSE06 is 5.79 eV, and without phonons nothing is absorbed between the two.", "The transition across r²SCAN's least direct gap, at Γ, is forbidden or nearly so: its Kane energy 2|p|²/m is under 0.01 eV. The first transition at that point whose mean Kane energy is 1 eV or more lies 0.95 eV higher.", "Direct absorption that is under 1 per μm, but can still matter in a thick piece, begins at the least direct gap of 5.84 eV.", "Up to 13 eV, the mean ε₂, smoothed by 0.1 eV, has peaks of 0.96 at 7.2 eV, 1.7 at 8.4 eV and 3.2 at 11.5 eV.", "Spin–orbit coupling, which is left out, narrows the least direct gap by 0.11 eV, and may move the onsets by as much."]}, "run_times": {"this_property": ["HSE06 single point with band energies (15 atoms, 18 k-points, bands at 3 k-points): 15 s on 16 vCPUs (Intel Xeon).", "r²SCAN single point with independent-particle optics (15 atoms, 72 k-points, 131 bands, k·p interpolation between the k-points): 1.7 min on 4 vCPUs (Intel Xeon).", "r²SCAN single point with independent-particle optics (15 atoms, 72 k-points, 1 k-point for the optics, 40 empty bands): 24 s on 4 vCPUs (Intel Xeon).", "Together these used 12 vCPU-minutes."]}}